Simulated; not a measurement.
{"formula": "Y5AuIn4", "space_group": "P4/mmm", "property": "Bader charges", "method": {"name": "r²SCAN, with Bader's analysis of the density", "program": "our DFT code", "known_error": "In our tests on over 100 crystals, our DFT code's and VASP's mean charges of an element differed by 0.01 e in the median, and by about 0.3 e at most, in perchlorates, where our DFT code's match a calculation with all the electrons."}, "notes": ["Sites are numbered by element in the order of the structure's list, and are given only where an element's atoms differ by 0.05 e or more.", "A Bader charge is not an oxidation state: in a salt it's usually smaller, and in an alloy it also counts how the atoms share the space.", "Our own script averages the atoms' charges, and gives any maximum of the density on a bond between two like atoms of a non-metal or metalloid to those atoms.", "Electrons between the atoms, as in an electride, count as an atom's unless the density has a maximum there.", "The values leave out spin–orbit coupling."], "caution": "The crystal's structure or ground state is in some doubt; see the notes after the results.", "values": {"mean_charges_e": {"Y": 1.47, "Au": -1.79, "In": -1.39}, "charges_of_unlike_sites_e": {"Y1": 1.38, "Y2": 1.4, "Y3": 1.59}, "mean_basin_volumes_Å3": {"Y": 18.0, "Au": 30.6, "In": 34.5}}, "structure": {"cell": {"a": 3.557, "c": 20.431}, "sites": [["Y", "1a", 0, 0, 0], ["Y", "2g", 0, 0, 0.2064], ["Y", "2g", 0, 0, 0.4125], ["Au", "1d", 0.5, 0.5, 0.5], ["In", "2h", 0.5, 0.5, 0.1035], ["In", "2h", 0.5, 0.5, 0.3098]], "relaxed_in": "r²SCAN", "starting_structure": "a calculated one from the Alexandria database"}, "ground_state": {"method": "r²SCAN", "program": "our DFT code", "energy_above_hull_meV_per_atom": 27, "magnetic_order": "ferrimagnetic", "kind_of_order_is_decided_in_this_method": false}, "notes_on_the_results": {"notes": ["The remaining notes are on the crystal's structure and ground state.", "The magnetic order is undecided, since the lowest states are too close to rank with confidence. DFT often gives a metal weak moments that the real one lacks, so this one's may not be real."]}, "run_times": {"this_property": ["Our DFT code, r²SCAN single point with Bader charges (10 atoms, 392 k-points, spin-polarised): 56 s on 16 vCPUs (AMD EPYC)."]}}